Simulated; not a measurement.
{"what": "The least recoil energy that knocks HfF off a surface, as in sputtering and in the ion step of plasma atomic layer etching", "surface": "fluorinated monoclinic HfO₂(001), with 7.6 bridging F per nm², then modified (O replaced by 2 F: 6 in the cell, or 5.7 per nm²)", "kick": "It's given to the group HfF, led by its Hf, along the outward normal. All its atoms get the same velocity, whereas a real collision usually hits one. Of a recoil of the Hf alone, only 90% would be the motion of the group as a whole, so its threshold could be quite different.", "series": "Other records change the material, its ending, the modifier, its coverage, the kicked atoms or the angle.", "method": "Born–Oppenheimer molecular dynamics in plane-wave PAW DFT, with r²SCAN in VASP, a cutoff of 400 eV and no dipole correction. It has Γ alone, Gaussian smearing of 0.08 eV, whose free energy it follows, and the PAW files F, Hf_pv and O.", "search": "The kicked atoms are given one common velocity, and the rest start still, at 0 K. Velocity Verlet moves them on VASP's forces, with no thermostat and a time step that keeps each move under about 0.1 Å. As bonds stretch, the electrons are solved again from spin-polarised starts, and a lower state is taken. A trial near the threshold then goes back to about where that state became the lower. The energy that it still gains is added to the outward motion of the kicked atoms and their ligands. A trial ends once the leading atom has turned back, or has come clear, with whatever it carries, by 2.5 Å more than the covalent radii's sum and at least 4 Å, or by 0.8 Å less once it's over the whole slab and pulled by under 0.2 eV/Å. One that does neither in 1.6 ps or 700 steps, or that nears the slab's next image, counts as not leaving. One that is clear counts as leaving if it has energy to spare. That is its kinetic energy along the normal, less the binding that remains and the numerical drift of the total energy, of which a hot molecule, or one with atoms that weren't kicked, is charged only its rise's share. The binding comes from the slab and the fragment calculated apart, each neutral and as it stands. Kicks are tried until one that takes it off and one that doesn't lie within 6%. That assumes that a stronger kick never does less, which can fail where the atom runs into others or can take them with it. Where that seemed likely, a weaker kick was tried too.", "limits": "This is one site and one direction, and counts only the first flight. What leaves is taken to be neutral, and the electrons stay in their lowest state that was found. Their total spin is free to change, which a real flight may be too quick for, and would then cost more. There are no vibrations, which would spread the threshold, and no spin–orbit coupling, which would lower it for a heavy open-shell atom. It isn't the ion energy at which sputtering begins, since an ion passes on only part of its energy, and that has to be turned outwards.", "check_against_measurements": "Three thresholds in r²SCAN were checked against electron-beam damage. A threshold's largest part is the energy to free an atom, which was checked by 24 elements' cohesive energies, without zero-point or spin–orbit terms. In r²SCAN those are a mean of 0.36 eV (6%) off, and the differences between elements 0.51 eV (25%), of which 94% have the right sign. The three thresholds meet the marks that were set beforehand, and those differences miss theirs, of 20%. Neither check has a surface of this sort, so it's unchecked.", "slab": "Hf₃₂F₂₈O₅₀, over 106 Å². The slab was cut from the bulk crystal, with 4 trilayers, of which the lowest is held. Water was split on it, at places that were sought with the learned potential PET-MAD and ranked in r²SCAN+rVV10, and each OH was then replaced by F. Its back has the same ending, which is held too. Of the surface before its modification: A form in which half of the F have changed places with O is lower by about 0.01 eV for each F. The modified layer is the lowest, in r²SCAN+rVV10 in our DFT code, of those that learned potentials proposed after 15,111 trial structures. A plasma leaves a layer that is less ordered, and often thicker. A search found a rearranged form of the unmodified surface that r²SCAN+rVV10 puts 0.20 eV a cell lower, which wasn't used. Its lattice is r²SCAN+rVV10's, from our DFT code. Its free atoms were relaxed in r²SCAN in VASP, to a largest force of 0.04 eV/Å.", "threshold_in_r²SCAN": {"eV": 7.43, "between_eV": [7.417, 7.658], "found": "where the spare energy vanishes, by interpolation", "the_Hf_leaves_just_above_it_as": "HfF₄"}, "the_kicked_atoms": {"about": "In r²SCAN, before the kick. Bonds are judged by distance, up to 1.25 times the covalent radii's sum, but none is counted between a compound's cations, and only one for an H on a non-metal. Bader's charges scatter by about 0.1 e between like atoms.", "kicked_mass_Da": 197.5, "depth_of_the_Hf_under_the_highest_atom_Å": 1.61, "bonds_to_the_rest_Å": {"Hf–O": [2.22, 2.55], "Hf–F": [2.03, 2.08, 2.12, 2.16, 2.26]}, "bonds_within_the_group_Å": {"Hf–F": [1.88]}, "Bader_charges_e": {"the_kicked_Hf": 2.79, "the_whole_group": 2.14, "mean_of_the_atoms_that_hold_it": {"F": -0.74, "O": -1.33}}, "the_slab's_gap_on_these_k_points_eV": 4.72}, "frozen_removal_energy": {"about": "The energy to take the kicked atoms far away with every atom frozen, theirs and the slab's, as single points on the r²SCAN structure. The slab and the free atoms are each neutral, and each the lowest that a few starting spins led to. The other methods start from r²SCAN's electronic states, and only rVV10 has long-range dispersion. Nothing relaxes, so it's more than a desorption energy.", "eV": {"r²SCAN": 21.37, "r²SCAN+rVV10": 21.76, "PBEsol": 20.55, "RPBE": 18.4, "HSE06": 21.7}, "the_methods": "agree that it costs energy", "spread_eV": 3.35, "spread_%_of_r²SCAN's": 15.7, "moments_in_r²SCAN_μB": {"free HfF": 1, "the slab that is left": 2.96}}, "trials_in_r²SCAN": [{"kick_eV": 6.528, "outcome": "the Hf turned back", "after_fs": 407, "steps_calculated": 137, "highest_rise_of_the_group's_centre_Å": 2.59, "drift_of_the_total_energy_%_of_the_kick": 12.8}, {"kick_eV": 7.417, "outcome": "HfF₄ comes clear, but would fall back", "after_fs": 374, "steps_calculated": 126, "highest_rise_of_the_group's_centre_Å": 3.99, "binding_that_remains_eV": 0.13, "spare_eV": -0.02, "drift_of_the_total_energy_%_of_the_kick": 11.3}, {"kick_eV": 7.658, "outcome": "HfF₄ leaves", "after_fs": 353, "steps_calculated": 119, "highest_rise_of_the_group's_centre_Å": 4.3, "binding_that_remains_eV": 0.13, "spare_eV": 0.37, "drift_of_the_total_energy_%_of_the_kick": 9.6}, {"kick_eV": 7.906, "outcome": "HfF₄ leaves", "after_fs": 335, "steps_calculated": 113, "highest_rise_of_the_group's_centre_Å": 4.54, "binding_that_remains_eV": 0.12, "drift_of_the_total_energy_%_of_the_kick": 8.1}, {"kick_eV": 8.428, "outcome": "HfF₄ leaves", "after_fs": 281, "steps_calculated": 95, "highest_rise_of_the_group's_centre_Å": 4.6, "binding_that_remains_eV": 0.09, "spare_eV": 1.68, "drift_of_the_total_energy_%_of_the_kick": 6.6}, {"kick_eV": 10.88, "outcome": "HfF₄ leaves", "after_fs": 177, "steps_calculated": 61, "highest_rise_of_the_group's_centre_Å": 4.05, "kinetic_energy_along_the_normal_eV": 5.06, "binding_that_remains_eV": 0.08, "spare_eV": 4.69, "drift_of_the_total_energy_%_of_the_kick": 3.6}, {"kick_eV": 18.13, "outcome": "HfF₄ leaves", "after_fs": 123, "steps_calculated": 57, "highest_rise_of_the_group's_centre_Å": 4.02, "kinetic_energy_along_the_normal_eV": 11.26, "binding_that_remains_eV": 0.08, "spare_eV": 10.89, "drift_of_the_total_energy_%_of_the_kick": 2.1}, {"kick_eV": 30.21, "outcome": "HfF₄ leaves", "after_fs": 95, "steps_calculated": 57, "highest_rise_of_the_group's_centre_Å": 4.22, "kinetic_energy_along_the_normal_eV": 20.9, "binding_that_remains_eV": 0.15, "spare_eV": 20.39, "drift_of_the_total_energy_%_of_the_kick": 1.5}], "the_slowest_flight_that_left": {"about": "In r²SCAN, after the kick of 7.658 eV. The rise, the kinetic energy and the pull are along the normal, for the centre of mass of the kicked atoms with any ligands that hung on them, less any that have broken away. Their moment is that within the PAW spheres, which hold only part of it.", "columns": ["fs", "rise_Å", "kinetic_energy_eV", "the_cell's_potential_energy_eV", "pull_back_eV_per_Å", "moment_μB"], "rows": [[20.04, 0.53, 6.46, 0.99, 3.39, 0.0], [41.04, 1.02, 4.83, 1.96, 3.14, 0.0], [65.04, 1.5, 3.48, 3.01, 2.5, 0.0], [98.04, 2.04, 2.04, 3.82, 2.76, 0.0], [137.04, 2.51, 1.11, 4.69, 1.0, 0.0], [188.04, 3.02, 0.87, 4.9, 1.33, 0.0], [242.04, 3.52, 0.82, 4.89, 1.9, 0.0], [308.03, 4.01, 0.35, 4.7, 0.57, 0.0]], "hardest_pull_eV_per_Å": 3.39, "at_a_rise_of_Å": 0.53, "as_HfF₄_comes_clear": {"angle_from_the_normal_deg": 13, "kinetic_energy_of_its_sideways_motion_eV": 0.04, "kinetic_energy_of_its_rotation_and_vibration_eV": 0.9, "kinetic_energy_of_the_slab_eV": 1.48, "largest_move_of_an_atom_of_the_slab_Å": 1.75}}, "tests_of_the_method": {"The frozen removal energy in r²SCAN on a shifted 2×2 mesh": {"eV": 21.39, "difference_eV": 0.03, "difference_%": 0.1}}, "structure": {"about": "In Å, with atoms counted from 0.", "cell": [[10.179, 0.0, 0.0], [0.0, 10.368, 0.0], [0.0, 0.0, 25.1]], "symbols": ["F", "F", "F", "F", "O", "O", "O", "O", "F", "F", "F", "F", "Hf", "Hf", "Hf", "Hf", "Hf", "Hf", "Hf", "Hf", "O", "O", "O", "O", "O", "O", "O", "O", "O", "O", "O", "O", "O", "O", "O", "O", "Hf", "Hf", "Hf", "Hf", "Hf", "Hf", "Hf", "Hf", "O", "O", "O", "O", "O", "O", "O", "O", "O", "O", "O", "O", "O", "O", "O", "O", "Hf", "Hf", "Hf", "Hf", "Hf", "Hf", "Hf", "Hf", "O", "O", "O", "O", "O", "O", "O", "O", "O", "O", "O", "O", "O", "Hf", "Hf", "Hf", "Hf", "Hf", "Hf", "Hf", "Hf", "F", "F", "F", "F", "F", "F", "F", "F", "O", "F", "F", "F", "F", "F", "F", "F", "F", "F", "F", "F", "F"], "positions": [[4.031, 1.17, 2.0], [4.032, 6.354, 2.0], [9.121, 1.17, 2.0], [9.121, 6.354, 2.0], [4.256, 8.927, 2.235], [9.346, 8.927, 2.235], [4.256, 3.742, 2.235], [9.346, 3.743, 2.235], [6.488, 6.151, 2.609], [6.487, 0.966, 2.609], [1.398, 0.966, 2.609], [1.398, 6.151, 2.609], [8.123, 10.096, 3.149], [8.124, 4.912, 3.149], [3.034, 10.096, 3.149], [3.034, 4.912, 3.149], [0.0, 7.572, 3.374], [0.001, 2.387, 3.374], [5.09, 7.572, 3.374], [5.09, 2.387, 3.374], [6.765, 3.53, 3.748], [1.676, 8.714, 3.748], [1.676, 3.53, 3.748], [6.765, 8.714, 3.748], [8.695, 6.424, 4.466], [3.606, 1.24, 4.466], [8.695, 1.24, 4.466], [3.606, 6.424, 4.466], [9.127, 9.082, 4.77], [4.037, 9.082, 4.77], [9.125, 3.886, 4.755], [4.036, 3.886, 4.755], [5.93, 6.821, 5.285], [5.919, 1.625, 5.287], [0.84, 6.821, 5.285], [0.83, 1.625, 5.287], [2.457, 2.77, 5.641], [2.452, 7.991, 5.666], [7.546, 2.77, 5.641], [7.542, 7.991, 5.666], [9.819, 5.396, 6.085], [9.81, 0.208, 6.127], [4.729, 5.396, 6.085], [4.721, 0.208, 6.127], [1.3, 4.235, 6.411], [6.39, 4.235, 6.411], [1.321, 9.48, 6.426], [6.41, 9.48, 6.426], [8.22, 6.505, 7.053], [8.245, 1.335, 7.064], [3.131, 6.505, 7.053], [3.155, 1.335, 7.064], [3.622, 3.843, 7.306], [3.622, 9.036, 7.335], [8.712, 3.843, 7.306], [8.711, 9.036, 7.335], [0.39, 0.908, 8.018], [5.479, 0.908, 8.018], [5.434, 6.003, 7.938], [0.345, 6.003, 7.938], [2.067, 4.977, 8.28], [2.071, 10.131, 8.353], [7.157, 4.977, 8.28], [7.161, 10.131, 8.353], [9.334, 7.516, 8.677], [9.369, 2.428, 8.633], [4.244, 7.516, 8.677], [4.28, 2.428, 8.633], [0.96, 8.482, 8.863], [0.957, 3.425, 9.052], [6.049, 8.482, 8.863], [6.047, 3.425, 9.052], [7.787, 6.439, 9.681], [2.853, 1.312, 9.665], [7.943, 1.312, 9.665], [3.258, 9.059, 9.919], [8.372, 3.948, 9.898], [3.283, 3.948, 9.898], [8.348, 9.059, 9.919], [10.193, 6.757, 10.476], [5.104, 6.757, 10.476], [6.64, 8.056, 10.826], [6.95, 2.825, 10.852], [1.55, 8.056, 10.826], [1.86, 2.825, 10.851], [4.026, 0.016, 11.521], [3.905, 5.499, 11.44], [9.115, 0.016, 11.521], [8.995, 5.499, 11.44], [0.469, 4.21, 11.493], [5.559, 4.21, 11.493], [7.638, 9.232, 12.309], [7.899, 3.906, 12.315], [2.549, 9.232, 12.309], [2.81, 3.906, 12.315], [-0.047, 8.657, 12.08], [5.042, 8.657, 12.081], [2.697, 6.439, 9.681], [4.865, 0.667, 13.076], [4.995, 1.904, 10.754], [11.026, -0.212, 10.541], [2.328, 6.655, 12.118], [7.418, 6.655, 12.118], [4.604, 5.943, 13.128], [7.615, 1.383, 12.122], [2.526, 1.383, 12.121], [-0.225, 0.667, 13.076], [5.937, -0.212, 10.541], [-0.094, 1.904, 10.754], [9.694, 5.943, 13.128]], "held_atoms": [0, 1, 2, 3, 4, 5, 6, 7, 8, 9, 10, 11, 12, 13, 14, 15, 16, 17, 18, 19, 20, 21, 22, 23, 24, 25, 26, 27], "kicked_atoms": [85, 98], "direction_of_the_kick": [0, 0, 1], "moves_of_over_0.2_Å_by_the_end_of_the_trial_at_7.658_eV": {"O 70": [-0.06, 0.24, 0.44], "O 74": [-0.19, 0.1, -0.15], "O 78": [0.0, 0.08, 0.23], "O 80": [0.02, -0.05, 0.24], "Hf 81": [0.07, 0.02, 0.32], "Hf 84": [-0.16, 0.02, -0.22], "Hf 85": [-0.15, 0.06, 4.38], "Hf 87": [0.26, -0.14, 0.21], "F 89": [-0.15, -0.12, 0.1], "F 90": [-0.35, -0.45, 0.2], "F 91": [0.37, -0.19, 0.29], "F 92": [-0.21, 0.04, -0.09], "F 93": [2.22, 0.1, 4.82], "F 94": [-0.28, -0.39, 0.03], "F 95": [0.43, -0.03, 0.22], "F 96": [0.13, 3.18, 3.8], "F 98": [-2.66, -0.36, 3.53], "F 99": [0.35, -0.35, -0.16], "F 101": [0.0, -0.25, -0.08], "F 102": [-0.03, -0.14, 0.16], "F 103": [-0.1, -0.2, 0.21], "F 104": [0.21, -0.14, -0.13], "F 105": [0.49, -2.23, 2.26], "F 106": [0.39, 0.22, -0.04], "F 107": [-0.55, -0.92, 1.38]}}, "run_times": ["r²SCAN relaxation in VASP (110 atoms): 490 s on 32 vCPUs (AMD EPYC).", "single point in VASP (r²SCAN), 11 runs (105 to 110 atoms): 158 to 1,965 s each on 32 vCPUs (AMD EPYC, Intel Xeon).", "single points of a free atom or molecule in VASP, in several spin states (r²SCAN), 8 runs (2 to 5 atoms): 158 to 686 s each on 16 vCPUs (AMD EPYC, Intel Xeon).", "a leg of a r²SCAN trajectory in VASP, 14 runs (110 atoms): 1,466 to 4,874 s each on 32 vCPUs (AMD EPYC, Intel Xeon).", "single points in VASP (r²SCAN, r²SCAN+rVV10, PBEsol, RPBE), 2 runs (108 to 110 atoms): 216 to 765 s each on 32 vCPUs (AMD EPYC, Intel Xeon).", "single points of a free atom or molecule in VASP, in several spin states (r²SCAN, r²SCAN+rVV10, PBEsol, RPBE) (2 atoms): 226 s on 16 vCPUs (AMD EPYC).", "r²SCAN single point in VASP, with Bader's charges by critic2 (110 atoms): 183 s on 32 vCPUs (AMD EPYC).", "single points in VASP (r²SCAN, HSE06), 2 runs (108 to 110 atoms): 845 to 3,354 s each on 32 vCPUs (AMD EPYC, Intel Xeon).", "single points of a free atom or molecule in VASP, in several spin states (r²SCAN, HSE06) (2 atoms): 206 s on 16 vCPUs (Intel Xeon)."]}